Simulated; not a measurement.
{"material": "amorphous Y₀.₉Ti₀.₁O₁.₅₅ on GaN", "family": "amorphous insulators on GaN and silicon carbide", "design": {"channel": "GaN", "host": "Y", "guest": "Ti", "share": 0.1, "nitrogen": 0}, "what": "one periodic stack of amorphous Y₀.₉Ti₀.₁O₁.₅₅ and GaN(0001), with two interfaces", "formula": "Ga120Ti4Y36H18N120O71", "method": "Quenched from the melt with the learned potential PET-MAD, and partly relaxed in r²SCAN with the channel's inner planes held. The barriers use this stack's line-up, HSE06 edges for the channel, and dielectric-dependent PBE0 edges for the vibrating glass. The channel is two mirrored halves, whose backs are capped with hydrogen and face each other across a gap.", "check_against_measurements": {"summary": "Barriers for holes were compared with 18 photoemission values from three groups, mostly of simple oxides on GaN. A change of insulator within one group's values was 0.63 eV off, against 1.03 eV for predicting no change, but among the metal oxides alone it was hardly better than predicting no change. Barriers for electrons failed the same check (1.6 eV off, no better than no change), and oxynitrides, the interface's own dipole and the other properties are unchecked.", "properties": {"barrier for holes": {"bar": "missed, with an error in a change of 0.63 eV, where 0.5 was allowed and predicting no change gives 1.03", "least_change_taken_as_resolved": "0.65 eV"}}, "failed": {"barrier for electrons": "an error in a change of 1.63 eV, against a bar of 0.50 and 1.60 for predicting no change"}}, "known_limit": "Against 12 measured cases on GaN and SiC, ten of this method's conduction edges were within about 0.8 eV, as often high as low. MgO's was about 3 eV too low, and that of an oxide of Al and Ti 1.5 eV too high. So a change in the barrier for electrons between insulators was no better than predicting none.", "caveats": ["By our own rule, a cell is partly crystallised if its cations' strongest Bragg peak is over half a perfect crystal's. Glassy ones have 0.15 to 0.4 of it, and some lie between.", "The hybrid's gaps of these glasses can miss those of real films by about 2 eV either way. Silica's is 9.9 eV against a measured 8.9 (Afanas'ev and Stesmans, 2000), and MgO's barriers on GaN are 2.3 eV for holes and 0.1 for electrons, against a measured 1.2 and 2.8 (Supardan and colleagues, 2019)."], "quench_ps": 13.8, "partly_crystallised": false, "strongest_bragg_peak_of_the_cations": 0.256, "barriers_ev": {"electrons": 1.46, "holes": 1.13}, "r2scan_gap_at_one_k_point_ev": 1.941, "largest_force_left_ev_angstrom": 0.222, "structure_from_learned_potential": {"lattice_angstrom": [[9.567, 5.524, 0.0], [-9.567, 5.524, 0.0], [0.0, 0.0, 47.821]], "sites_fractional": [["Ga", 0.9974, 0.4989, 0.5861], ["Ga", 0.1651, 0.837, 0.5881], ["Ga", 0.001, 0.0107, 0.5903], ["Ga", 0.1658, 0.343, 0.5874], ["Ga", 0.3465, 0.6777, 0.5881], ["Ga", 0.3327, 0.1704, 0.5872], ["Ga", 0.503, 0.504, 0.5861], ["Ga", 0.6734, 0.8346, 0.5857], ["Ga", 0.4975, 0.0056, 0.5823], ["Ga", 0.6632, 0.3325, 0.583], ["Ga", 0.8346, 0.6717, 0.5892], ["Ga", 0.8241, 0.1632, 0.5881], ["N", 0.1701, 0.6696, 0.575], ["N", 0.3267, 0.0023, 0.5727], ["N", 0.1683, 0.1745, 0.5748], ["N", 0.3356, 0.5069, 0.5737], ["N", 0.507, 0.8407, 0.5726], ["N", 0.4963, 0.3341, 0.5724], ["N", 0.6703, 0.6675, 0.5727], ["N", 0.8367, 0.0046, 0.5735], ["N", 0.667, 0.1689, 0.5711], ["N", 0.8326, 0.5044, 0.5736], ["N", 0.9993, 0.8399, 0.5751], ["N", 0.9942, 0.3308, 0.5737], ["Ga", 0.1678, 0.6675, 0.5334], ["Ga", 0.3311, 0.0002, 0.532], ["Ga", 0.1663, 0.1672, 0.5334], ["Ga", 0.3334, 0.5009, 0.5328], ["Ga", 0.5009, 0.8332, 0.532], ["Ga", 0.4986, 0.3331, 0.5319], ["Ga", 0.6678, 0.6666, 0.5324], ["Ga", 0.8346, 0.001, 0.5329], ["Ga", 0.6681, 0.167, 0.5312], ["Ga", 0.8339, 0.5018, 0.5325], ["Ga", 0.9994, 0.8345, 0.5338], ["Ga", 0.9989, 0.3323, 0.5328], ["N", 0.0, 0.5, 0.519], ["N", 0.1667, 0.8333, 0.519], ["N", 0.0, 0.0, 0.519], ["N", 0.1667, 0.3333, 0.519], ["N", 0.3333, 0.6667, 0.519], ["N", 0.3333, 0.1667, 0.519], ["N", 0.5, 0.5, 0.519], ["N", 0.6667, 0.8333, 0.519], ["N", 0.5, 0.0, 0.519], ["N", 0.6667, 0.3333, 0.519], ["N", 0.8333, 0.6667, 0.519], ["N", 0.8333, 0.1667, 0.519], ["Ga", 0.0, 0.5, 0.4781], ["Ga", 0.1667, 0.8333, 0.4781], ["Ga", 0.0, 0.0, 0.4781], ["Ga", 0.1667, 0.3333, 0.4781], ["Ga", 0.3333, 0.6667, 0.4781], ["Ga", 0.3333, 0.1667, 0.4781], ["Ga", 0.5, 0.5, 0.4781], ["Ga", 0.6667, 0.8333, 0.4781], ["Ga", 0.5, 0.0, 0.4781], ["Ga", 0.6667, 0.3333, 0.4781], ["Ga", 0.8333, 0.6667, 0.4781], ["Ga", 0.8333, 0.1667, 0.4781], ["N", 0.1667, 0.6667, 0.4647], ["N", 0.3333, 1.0, 0.4647], ["N", 0.1667, 0.1667, 0.4647], ["N", 0.3333, 0.5, 0.4647], ["N", 0.5, 0.8333, 0.4647], ["N", 0.5, 0.3333, 0.4647], ["N", 0.6667, 0.6667, 0.4647], ["N", 0.8333, 1.0, 0.4647], ["N", 0.6667, 0.1667, 0.4647], ["N", 0.8333, 0.5, 0.4647], ["N", 0.0, 0.8333, 0.4647], ["N", 1.0, 0.3333, 0.4647], ["Ga", 0.1667, 0.6667, 0.4238], ["Ga", 0.3333, 1.0, 0.4238], ["Ga", 0.1667, 0.1667, 0.4238], ["Ga", 0.3333, 0.5, 0.4238], ["Ga", 0.5, 0.8333, 0.4238], ["Ga", 0.5, 0.3333, 0.4238], ["Ga", 0.6667, 0.6667, 0.4238], ["Ga", 0.8333, 1.0, 0.4238], ["Ga", 0.6667, 0.1667, 0.4238], ["Ga", 0.8333, 0.5, 0.4238], ["Ga", 0.0, 0.8333, 0.4238], ["Ga", 1.0, 0.3333, 0.4238], ["N", 0.0, 0.5, 0.4104], ["N", 0.1667, 0.8333, 0.4104], ["N", 0.0, 0.0, 0.4104], ["N", 0.1667, 0.3333, 0.4104], ["N", 0.3333, 0.6667, 0.4104], ["N", 0.3333, 0.1667, 0.4104], ["N", 0.5, 0.5, 0.4104], ["N", 0.6667, 0.8333, 0.4104], ["N", 0.5, 0.0, 0.4104], ["N", 0.6667, 0.3333, 0.4104], ["N", 0.8333, 0.6667, 0.4104], ["N", 0.8333, 0.1667, 0.4104], ["Ga", 0.0, 0.5, 0.3695], ["Ga", 0.1667, 0.8333, 0.3695], ["Ga", 0.0, 0.0, 0.3695], ["Ga", 0.1667, 0.3333, 0.3695], ["Ga", 0.3333, 0.6667, 0.3695], ["Ga", 0.3333, 0.1667, 0.3695], ["Ga", 0.5, 0.5, 0.3695], ["Ga", 0.6667, 0.8333, 0.3695], ["Ga", 0.5, 0.0, 0.3695], ["Ga", 0.6667, 0.3333, 0.3695], ["Ga", 0.8333, 0.6667, 0.3695], ["Ga", 0.8333, 0.1667, 0.3695], ["N", 0.1667, 0.6667, 0.3561], ["N", 0.3333, 1.0, 0.3561], ["N", 0.1667, 0.1667, 0.3561], ["N", 0.3333, 0.5, 0.3561], ["N", 0.5, 0.8333, 0.3561], ["N", 0.5, 0.3333, 0.3561], ["N", 0.6667, 0.6667, 0.3561], ["N", 0.8333, 1.0, 0.3561], ["N", 0.6667, 0.1667, 0.3561], ["N", 0.8333, 0.5, 0.3561], ["N", 0.0, 0.8333, 0.3561], ["N", 1.0, 0.3333, 0.3561], ["H", 0.3333, 1.0, 0.3348], ["H", 0.1667, 0.1667, 0.3348], ["H", 0.3333, 0.5, 0.3348], ["H", 0.5, 0.8333, 0.3348], ["H", 0.6667, 0.6667, 0.3348], ["H", 0.6667, 0.1667, 0.3348], ["H", 0.8333, 0.5, 0.3348], ["H", 0.0, 0.8333, 0.3348], ["H", 1.0, 0.3333, 0.3348], ["Ga", 0.9993, 0.4953, 0.9978], ["Ga", 0.1662, 0.8261, 0.0007], ["Ga", 0.003, 0.0002, 0.9964], ["Ga", 0.1665, 0.3315, 0.9992], ["Ga", 0.3358, 0.6642, 0.9998], ["Ga", 0.3345, 0.1628, 0.9997], ["Ga", 0.4968, 0.4945, 0.9997], ["Ga", 0.6689, 0.8297, 0.0], ["Ga", 0.4992, 0.9974, 0.0074], ["Ga", 0.6624, 0.3297, 0.0005], ["Ga", 0.8321, 0.664, 0.007], ["Ga", 0.8292, 0.1627, 0.9997], ["N", 0.1653, 0.6591, 0.0133], ["N", 0.3306, 0.9942, 0.0146], ["N", 0.1665, 0.1622, 0.0126], ["N", 0.3337, 0.4986, 0.0138], ["N", 0.503, 0.8317, 0.014], ["N", 0.4978, 0.3298, 0.0141], ["N", 0.6644, 0.6619, 0.0144], ["N", 0.8366, 0.9983, 0.0124], ["N", 0.6652, 0.1653, 0.0147], ["N", 0.8338, 0.4969, 0.0132], ["N", 0.0, 0.8331, 0.0129], ["N", 0.9959, 0.3296, 0.0128], ["Ga", 0.1663, 0.6648, 0.0539], ["Ga", 0.3319, 1.0, 0.0553], ["Ga", 0.1663, 0.1662, 0.0534], ["Ga", 0.333, 0.4993, 0.0541], ["Ga", 0.5001, 0.8313, 0.0551], ["Ga", 0.4993, 0.333, 0.0543], ["Ga", 0.6646, 0.6657, 0.0552], ["Ga", 0.8348, 0.0002, 0.0535], ["Ga", 0.6683, 0.1679, 0.0554], ["Ga", 0.8341, 0.4982, 0.0548], ["Ga", 0.0015, 0.8359, 0.0545], ["Ga", 0.0001, 0.3332, 0.0536], ["N", 0.0, 0.5, 0.0677], ["N", 0.1667, 0.8333, 0.0677], ["N", 0.0, 0.0, 0.0677], ["N", 0.1667, 0.3333, 0.0677], ["N", 0.3333, 0.6667, 0.0677], ["N", 0.3333, 0.1667, 0.0677], ["N", 0.5, 0.5, 0.0677], ["N", 0.6667, 0.8333, 0.0677], ["N", 0.5, 0.0, 0.0677], ["N", 0.6667, 0.3333, 0.0677], ["N", 0.8333, 0.6667, 0.0677], ["N", 0.8333, 0.1667, 0.0677], ["Ga", 0.0, 0.5, 0.1086], ["Ga", 0.1667, 0.8333, 0.1086], ["Ga", 0.0, 0.0, 0.1086], ["Ga", 0.1667, 0.3333, 0.1086], ["Ga", 0.3333, 0.6667, 0.1086], ["Ga", 0.3333, 0.1667, 0.1086], ["Ga", 0.5, 0.5, 0.1086], ["Ga", 0.6667, 0.8333, 0.1086], ["Ga", 0.5, 0.0, 0.1086], ["Ga", 0.6667, 0.3333, 0.1086], ["Ga", 0.8333, 0.6667, 0.1086], ["Ga", 0.8333, 0.1667, 0.1086], ["N", 0.1667, 0.6667, 0.122], ["N", 0.3333, 1.0, 0.122], ["N", 0.1667, 0.1667, 0.122], ["N", 0.3333, 0.5, 0.122], ["N", 0.5, 0.8333, 0.122], ["N", 0.5, 0.3333, 0.122], ["N", 0.6667, 0.6667, 0.122], ["N", 0.8333, 1.0, 0.122], ["N", 0.6667, 0.1667, 0.122], ["N", 0.8333, 0.5, 0.122], ["N", 0.0, 0.8333, 0.122], ["N", 1.0, 0.3333, 0.122], ["Ga", 0.1667, 0.6667, 0.1629], ["Ga", 0.3333, 1.0, 0.1629], ["Ga", 0.1667, 0.1667, 0.1629], ["Ga", 0.3333, 0.5, 0.1629], ["Ga", 0.5, 0.8333, 0.1629], ["Ga", 0.5, 0.3333, 0.1629], ["Ga", 0.6667, 0.6667, 0.1629], ["Ga", 0.8333, 1.0, 0.1629], ["Ga", 0.6667, 0.1667, 0.1629], ["Ga", 0.8333, 0.5, 0.1629], ["Ga", 0.0, 0.8333, 0.1629], ["Ga", 1.0, 0.3333, 0.1629], ["N", 0.0, 0.5, 0.1763], ["N", 0.1667, 0.8333, 0.1763], ["N", 0.0, 0.0, 0.1763], ["N", 0.1667, 0.3333, 0.1763], ["N", 0.3333, 0.6667, 0.1763], ["N", 0.3333, 0.1667, 0.1763], ["N", 0.5, 0.5, 0.1763], ["N", 0.6667, 0.8333, 0.1763], ["N", 0.5, 0.0, 0.1763], ["N", 0.6667, 0.3333, 0.1763], ["N", 0.8333, 0.6667, 0.1763], ["N", 0.8333, 0.1667, 0.1763], ["Ga", 0.0, 0.5, 0.2172], ["Ga", 0.1667, 0.8333, 0.2172], ["Ga", 0.0, 0.0, 0.2172], ["Ga", 0.1667, 0.3333, 0.2172], ["Ga", 0.3333, 0.6667, 0.2172], ["Ga", 0.3333, 0.1667, 0.2172], ["Ga", 0.5, 0.5, 0.2172], ["Ga", 0.6667, 0.8333, 0.2172], ["Ga", 0.5, 0.0, 0.2172], ["Ga", 0.6667, 0.3333, 0.2172], ["Ga", 0.8333, 0.6667, 0.2172], ["Ga", 0.8333, 0.1667, 0.2172], ["N", 0.1667, 0.6667, 0.2306], ["N", 0.3333, 1.0, 0.2306], ["N", 0.1667, 0.1667, 0.2306], ["N", 0.3333, 0.5, 0.2306], ["N", 0.5, 0.8333, 0.2306], ["N", 0.5, 0.3333, 0.2306], ["N", 0.6667, 0.6667, 0.2306], ["N", 0.8333, 1.0, 0.2306], ["N", 0.6667, 0.1667, 0.2306], ["N", 0.8333, 0.5, 0.2306], ["N", 0.0, 0.8333, 0.2306], ["N", 1.0, 0.3333, 0.2306], ["H", 0.3333, 1.0, 0.252], ["H", 0.1667, 0.1667, 0.252], ["H", 0.3333, 0.5, 0.252], ["H", 0.5, 0.8333, 0.252], ["H", 0.6667, 0.6667, 0.252], ["H", 0.6667, 0.1667, 0.252], ["H", 0.8333, 0.5, 0.252], ["H", 0.0, 0.8333, 0.252], ["H", 1.0, 0.3333, 0.252], ["O", 0.8055, 0.0758, 0.685], ["Y", 0.1844, 0.3149, 0.9201], ["O", 0.5614, 0.2583, 0.7937], ["O", 0.9018, 0.3744, 0.6786], ["Y", 0.5042, 0.6569, 0.9338], ["Y", 0.4625, 0.3888, 0.8045], ["O", 0.1651, 0.003, 0.6908], ["O", 0.0058, 0.9928, 0.9568], ["Y", 0.588, 0.9305, 0.6435], ["Y", 0.2177, 0.4854, 0.766], ["O", 0.6427, 0.8605, 0.908], ["O", 0.0158, 0.0382, 0.6287], ["Y", 0.9754, 0.2342, 0.6535], ["O", 0.9687, 0.7188, 0.7417], ["Y", 0.1477, 0.7443, 0.7684], ["O", 0.6139, 0.9394, 0.7943], ["O", 0.6921, 0.6007, 0.789], ["Ti", 0.7769, 0.01, 0.8152], ["Y", 0.191, 0.9851, 0.9356], ["O", 0.8396, 0.8393, 0.6816], ["O", 0.378, 0.7211, 0.6264], ["O", 0.5926, 0.2968, 0.6725], ["O", 0.2687, 0.1985, 0.8154], ["Y", 0.0217, 0.8827, 0.6541], ["O", 0.162, 0.3986, 0.8095], ["O", 0.893, 0.2067, 0.805], ["Y", 0.2797, 0.5035, 0.8614], ["O", 0.8116, 0.3691, 0.8312], ["O", 0.1349, 0.7182, 0.6834], ["O", 0.0544, 0.4429, 0.855], ["O", 0.7148, 0.352, 0.7292], ["Y", 0.7028, 0.1978, 0.6971], ["O", 0.4766, 0.4957, 0.6805], ["Y", 0.8175, 0.3245, 0.9354], ["O", 0.2892, 0.1826, 0.9104], ["O", 0.8225, 0.6403, 0.8502], ["Y", 0.9566, 0.559, 0.7121], ["O", 0.3377, 0.9288, 0.7455], ["O", 0.699, 0.8337, 0.737], ["O", 0.935, 0.2069, 0.9122], ["Y", 0.504, 0.3306, 0.9347], ["O", 0.4887, 0.0332, 0.6735], ["Ti", 0.4981, 0.1676, 0.6425], ["O", 0.6757, 0.8132, 0.9626], ["Y", 0.4925, 0.6963, 0.8104], ["O", 0.1641, 0.3667, 0.6258], ["Y", 0.9465, 0.2162, 0.867], ["Y", 0.1952, 0.1855, 0.7161], ["Y", 0.2948, 0.9204, 0.7], ["O", 0.664, 0.3247, 0.9629], ["O", 0.442, 0.0044, 0.8606], ["O", 0.7274, 0.0889, 0.8494], ["Y", 0.2757, 0.1637, 0.8609], ["O", 0.9897, 0.4956, 0.9587], ["O", 0.7893, 0.1353, 0.6262], ["Ti", 0.9893, 0.3967, 0.8178], ["O", 0.8363, 0.6685, 0.6287], ["O", 0.2131, 0.8221, 0.9076], ["Y", 0.1845, 0.6579, 0.9371], ["O", 0.1731, 0.2836, 0.8733], ["O", 0.5012, 0.4961, 0.9054], ["O", 0.9978, 0.778, 0.7994], ["O", 0.3762, 0.7268, 0.8491], ["O", 0.166, 0.8173, 0.9632], ["Y", 0.5264, 0.176, 0.7526], ["Y", 0.2408, 0.8258, 0.8637], ["O", 0.6431, 0.3051, 0.6212], ["Y", 0.3289, 0.3585, 0.6494], ["O", 0.1549, 0.8277, 0.627], ["O", 0.9636, 0.0686, 0.8412], ["O", 0.0231, 0.5372, 0.7944], ["O", 0.1668, 0.3367, 0.9622], ["O", 0.5078, 0.3018, 0.8504], ["Y", 0.5167, 0.8641, 0.753], ["O", 0.1557, 0.2731, 0.6809], ["Ti", 0.7392, 0.8983, 0.6996], ["O", 0.679, 0.8226, 0.6237], ["Y", 0.589, 0.4318, 0.7067], ["O", 0.339, 0.7183, 0.7811], ["O", 0.3517, 0.1422, 0.9625], ["Y", 0.6504, 0.6621, 0.6541], ["O", 0.5051, 0.4941, 0.9619], ["Y", 0.8362, 0.5549, 0.8097], ["O", 0.1317, 0.9383, 0.8579], ["O", 0.1279, 0.5821, 0.7389], ["Y", 0.5733, 0.895, 0.8684], ["Y", 0.8166, 0.9952, 0.9377], ["O", 0.5789, 0.802, 0.6809], ["O", 0.9888, 0.4927, 0.6247], ["Y", 0.9318, 0.8578, 0.8358], ["Y", 0.0826, 0.174, 0.7969], ["O", 0.3507, 0.1819, 0.6284], ["O", 0.6932, 0.8394, 0.8371], ["O", 0.6878, 0.3724, 0.9065], ["O", 0.2674, 0.545, 0.9086], ["Y", 0.8344, 0.7765, 0.7641], ["O", 0.4674, 0.5259, 0.8394], ["O", 0.7872, 0.1419, 0.9623], ["O", 0.8852, 0.9548, 0.793], ["O", 0.4869, 0.0259, 0.6203], ["Y", 0.6361, 0.4896, 0.8734], ["Y", 0.6, 0.1852, 0.8334], ["O", 0.141, 0.2563, 0.7545], ["O", 0.4232, 0.5278, 0.7778], ["O", 0.4088, 0.2441, 0.7272], ["O", 0.6163, 0.0605, 0.733], ["Y", 0.1768, 0.6571, 0.6432], ["Y", 0.8034, 0.4624, 0.6481], ["O", 0.7862, 0.5713, 0.685], ["O", 0.5091, 0.503, 0.624], ["O", 0.3588, 0.6884, 0.962]]}, "structure_after_r2scan": {"lattice_angstrom": [[9.567, 5.524, 0.0], [-9.567, 5.524, 0.0], [0.0, 0.0, 47.821]], "sites_fractional": [["Ga", 0.0003, 0.5017, 0.5868], ["Ga", 0.1642, 0.8381, 0.5882], ["Ga", 0.0014, 0.0093, 0.5903], ["Ga", 0.1663, 0.3424, 0.5872], ["Ga", 0.3449, 0.6786, 0.5883], ["Ga", 0.3326, 0.171, 0.5867], ["Ga", 0.5027, 0.5047, 0.5863], ["Ga", 0.6726, 0.8358, 0.5854], ["Ga", 0.4978, 0.0061, 0.582], ["Ga", 0.6645, 0.3333, 0.5829], ["Ga", 0.8348, 0.6737, 0.589], ["Ga", 0.827, 0.1653, 0.5873], ["N", 0.1702, 0.6716, 0.5748], ["N", 0.3269, 0.003, 0.5727], ["N", 0.168, 0.1741, 0.5746], ["N", 0.3356, 0.5079, 0.5738], ["N", 0.5063, 0.841, 0.5725], ["N", 0.4973, 0.3352, 0.5724], ["N", 0.6698, 0.6683, 0.5728], ["N", 0.8376, 0.005, 0.5734], ["N", 0.6679, 0.1698, 0.5709], ["N", 0.8343, 0.5056, 0.5741], ["N", 0.9992, 0.8401, 0.5748], ["N", 0.9961, 0.3338, 0.5737], ["Ga", 0.1678, 0.6677, 0.5334], ["Ga", 0.331, 0.0001, 0.5321], ["Ga", 0.1661, 0.1671, 0.5333], ["Ga", 0.3335, 0.5012, 0.533], ["Ga", 0.5007, 0.8332, 0.5321], ["Ga", 0.4987, 0.3334, 0.532], ["Ga", 0.6677, 0.6667, 0.5325], ["Ga", 0.8348, 0.001, 0.5329], ["Ga", 0.6681, 0.1671, 0.5311], ["Ga", 0.8344, 0.5022, 0.5328], ["Ga", 0.9994, 0.8346, 0.5337], ["Ga", 0.9992, 0.333, 0.5329], ["N", 0.0, 0.5, 0.519], ["N", 0.1667, 0.8333, 0.519], ["N", 0.0, 0.0, 0.519], ["N", 0.1667, 0.3333, 0.519], ["N", 0.3333, 0.6667, 0.519], ["N", 0.3333, 0.1667, 0.519], ["N", 0.5, 0.5, 0.519], ["N", 0.6667, 0.8333, 0.519], ["N", 0.5, 0.0, 0.519], ["N", 0.6667, 0.3333, 0.519], ["N", 0.8333, 0.6667, 0.519], ["N", 0.8333, 0.1667, 0.519], ["Ga", 0.0, 0.5, 0.4781], ["Ga", 0.1667, 0.8333, 0.4781], ["Ga", 0.0, 0.0, 0.4781], ["Ga", 0.1667, 0.3333, 0.4781], ["Ga", 0.3333, 0.6667, 0.4781], ["Ga", 0.3333, 0.1667, 0.4781], ["Ga", 0.5, 0.5, 0.4781], ["Ga", 0.6667, 0.8333, 0.4781], ["Ga", 0.5, 0.0, 0.4781], ["Ga", 0.6667, 0.3333, 0.4781], ["Ga", 0.8333, 0.6667, 0.4781], ["Ga", 0.8333, 0.1667, 0.4781], ["N", 0.1667, 0.6667, 0.4647], ["N", 0.3333, 1.0, 0.4647], ["N", 0.1667, 0.1667, 0.4647], ["N", 0.3333, 0.5, 0.4647], ["N", 0.5, 0.8333, 0.4647], ["N", 0.5, 0.3333, 0.4647], ["N", 0.6667, 0.6667, 0.4647], ["N", 0.8333, 1.0, 0.4647], ["N", 0.6667, 0.1667, 0.4647], ["N", 0.8333, 0.5, 0.4647], ["N", 0.0, 0.8333, 0.4647], ["N", 1.0, 0.3333, 0.4647], ["Ga", 0.1667, 0.6667, 0.4238], ["Ga", 0.3333, 1.0, 0.4238], ["Ga", 0.1667, 0.1667, 0.4238], ["Ga", 0.3333, 0.5, 0.4238], ["Ga", 0.5, 0.8333, 0.4238], ["Ga", 0.5, 0.3333, 0.4238], ["Ga", 0.6667, 0.6667, 0.4238], ["Ga", 0.8333, 1.0, 0.4238], ["Ga", 0.6667, 0.1667, 0.4238], ["Ga", 0.8333, 0.5, 0.4238], ["Ga", 0.0, 0.8333, 0.4238], ["Ga", 1.0, 0.3333, 0.4238], ["N", 0.0, 0.5, 0.4104], ["N", 0.1667, 0.8333, 0.4104], ["N", 0.0, 0.0, 0.4104], ["N", 0.1667, 0.3333, 0.4104], ["N", 0.3333, 0.6667, 0.4104], ["N", 0.3333, 0.1667, 0.4104], ["N", 0.5, 0.5, 0.4104], ["N", 0.6667, 0.8333, 0.4104], ["N", 0.5, 0.0, 0.4104], ["N", 0.6667, 0.3333, 0.4104], ["N", 0.8333, 0.6667, 0.4104], ["N", 0.8333, 0.1667, 0.4104], ["Ga", 0.0, 0.5, 0.3695], ["Ga", 0.1667, 0.8333, 0.3695], ["Ga", 0.0, 0.0, 0.3695], ["Ga", 0.1667, 0.3333, 0.3695], ["Ga", 0.3333, 0.6667, 0.3695], ["Ga", 0.3333, 0.1667, 0.3695], ["Ga", 0.5, 0.5, 0.3695], ["Ga", 0.6667, 0.8333, 0.3695], ["Ga", 0.5, 0.0, 0.3695], ["Ga", 0.6667, 0.3333, 0.3695], ["Ga", 0.8333, 0.6667, 0.3695], ["Ga", 0.8333, 0.1667, 0.3695], ["N", 0.1667, 0.6667, 0.3561], ["N", 0.3333, 1.0, 0.3561], ["N", 0.1667, 0.1667, 0.3561], ["N", 0.3333, 0.5, 0.3561], ["N", 0.5, 0.8333, 0.3561], ["N", 0.5, 0.3333, 0.3561], ["N", 0.6667, 0.6667, 0.3561], ["N", 0.8333, 1.0, 0.3561], ["N", 0.6667, 0.1667, 0.3561], ["N", 0.8333, 0.5, 0.3561], ["N", 0.0, 0.8333, 0.3561], ["N", 1.0, 0.3333, 0.3561], ["H", 0.3333, 1.0, 0.3348], ["H", 0.1667, 0.1667, 0.3348], ["H", 0.3333, 0.5, 0.3348], ["H", 0.5, 0.8333, 0.3348], ["H", 0.6667, 0.6667, 0.3348], ["H", 0.6667, 0.1667, 0.3348], ["H", 0.8333, 0.5, 0.3348], ["H", 0.0, 0.8333, 0.3348], ["H", 1.0, 0.3333, 0.3348], ["Ga", 0.0, 0.495, 0.9976], ["Ga", 0.1666, 0.8248, 0.0005], ["Ga", 0.0028, 0.9993, 0.9959], ["Ga", 0.1653, 0.3301, 0.9989], ["Ga", 0.3367, 0.6635, 0.9992], ["Ga", 0.3349, 0.1618, 0.9993], ["Ga", 0.4953, 0.4922, 0.999], ["Ga", 0.6681, 0.8275, 0.9991], ["Ga", 0.4998, 0.9974, 0.0067], ["Ga", 0.6631, 0.3299, 0.0004], ["Ga", 0.8322, 0.6638, 0.0065], ["Ga", 0.8282, 0.1601, 0.9997], ["N", 0.1664, 0.6583, 0.0131], ["N", 0.331, 0.9933, 0.0144], ["N", 0.1667, 0.1612, 0.0123], ["N", 0.333, 0.4973, 0.0135], ["N", 0.5035, 0.8314, 0.0135], ["N", 0.498, 0.329, 0.0139], ["N", 0.6634, 0.66, 0.0139], ["N", 0.836, 0.9959, 0.0122], ["N", 0.6655, 0.1651, 0.0146], ["N", 0.8349, 0.4973, 0.0131], ["N", 0.0006, 0.8327, 0.0126], ["N", 0.9948, 0.3282, 0.0127], ["Ga", 0.1665, 0.6646, 0.0538], ["Ga", 0.332, 1.0, 0.0551], ["Ga", 0.1663, 0.1661, 0.0532], ["Ga", 0.3328, 0.4991, 0.0538], ["Ga", 0.5002, 0.8314, 0.0547], ["Ga", 0.4992, 0.333, 0.0541], ["Ga", 0.6643, 0.6654, 0.0548], ["Ga", 0.8348, 0.9998, 0.0533], ["Ga", 0.6681, 0.1678, 0.0552], ["Ga", 0.8343, 0.4984, 0.0546], ["Ga", 0.0016, 0.8359, 0.0543], ["Ga", 0.9999, 0.3331, 0.0534], ["N", 0.0, 0.5, 0.0677], ["N", 0.1667, 0.8333, 0.0677], ["N", 0.0, 0.0, 0.0677], ["N", 0.1667, 0.3333, 0.0677], ["N", 0.3333, 0.6667, 0.0677], ["N", 0.3333, 0.1667, 0.0677], ["N", 0.5, 0.5, 0.0677], ["N", 0.6667, 0.8333, 0.0677], ["N", 0.5, 0.0, 0.0677], ["N", 0.6667, 0.3333, 0.0677], ["N", 0.8333, 0.6667, 0.0677], ["N", 0.8333, 0.1667, 0.0677], ["Ga", 0.0, 0.5, 0.1086], ["Ga", 0.1667, 0.8333, 0.1086], ["Ga", 0.0, 0.0, 0.1086], ["Ga", 0.1667, 0.3333, 0.1086], ["Ga", 0.3333, 0.6667, 0.1086], ["Ga", 0.3333, 0.1667, 0.1086], ["Ga", 0.5, 0.5, 0.1086], ["Ga", 0.6667, 0.8333, 0.1086], ["Ga", 0.5, 0.0, 0.1086], ["Ga", 0.6667, 0.3333, 0.1086], ["Ga", 0.8333, 0.6667, 0.1086], ["Ga", 0.8333, 0.1667, 0.1086], ["N", 0.1667, 0.6667, 0.122], ["N", 0.3333, 1.0, 0.122], ["N", 0.1667, 0.1667, 0.122], ["N", 0.3333, 0.5, 0.122], ["N", 0.5, 0.8333, 0.122], ["N", 0.5, 0.3333, 0.122], ["N", 0.6667, 0.6667, 0.122], ["N", 0.8333, 1.0, 0.122], ["N", 0.6667, 0.1667, 0.122], ["N", 0.8333, 0.5, 0.122], ["N", 0.0, 0.8333, 0.122], ["N", 1.0, 0.3333, 0.122], ["Ga", 0.1667, 0.6667, 0.1629], ["Ga", 0.3333, 1.0, 0.1629], ["Ga", 0.1667, 0.1667, 0.1629], ["Ga", 0.3333, 0.5, 0.1629], ["Ga", 0.5, 0.8333, 0.1629], ["Ga", 0.5, 0.3333, 0.1629], ["Ga", 0.6667, 0.6667, 0.1629], ["Ga", 0.8333, 1.0, 0.1629], ["Ga", 0.6667, 0.1667, 0.1629], ["Ga", 0.8333, 0.5, 0.1629], ["Ga", 0.0, 0.8333, 0.1629], ["Ga", 1.0, 0.3333, 0.1629], ["N", 0.0, 0.5, 0.1763], ["N", 0.1667, 0.8333, 0.1763], ["N", 0.0, 0.0, 0.1763], ["N", 0.1667, 0.3333, 0.1763], ["N", 0.3333, 0.6667, 0.1763], ["N", 0.3333, 0.1667, 0.1763], ["N", 0.5, 0.5, 0.1763], ["N", 0.6667, 0.8333, 0.1763], ["N", 0.5, 0.0, 0.1763], ["N", 0.6667, 0.3333, 0.1763], ["N", 0.8333, 0.6667, 0.1763], ["N", 0.8333, 0.1667, 0.1763], ["Ga", 0.0, 0.5, 0.2172], ["Ga", 0.1667, 0.8333, 0.2172], ["Ga", 0.0, 0.0, 0.2172], ["Ga", 0.1667, 0.3333, 0.2172], ["Ga", 0.3333, 0.6667, 0.2172], ["Ga", 0.3333, 0.1667, 0.2172], ["Ga", 0.5, 0.5, 0.2172], ["Ga", 0.6667, 0.8333, 0.2172], ["Ga", 0.5, 0.0, 0.2172], ["Ga", 0.6667, 0.3333, 0.2172], ["Ga", 0.8333, 0.6667, 0.2172], ["Ga", 0.8333, 0.1667, 0.2172], ["N", 0.1667, 0.6667, 0.2306], ["N", 0.3333, 1.0, 0.2306], ["N", 0.1667, 0.1667, 0.2306], ["N", 0.3333, 0.5, 0.2306], ["N", 0.5, 0.8333, 0.2306], ["N", 0.5, 0.3333, 0.2306], ["N", 0.6667, 0.6667, 0.2306], ["N", 0.8333, 1.0, 0.2306], ["N", 0.6667, 0.1667, 0.2306], ["N", 0.8333, 0.5, 0.2306], ["N", 0.0, 0.8333, 0.2306], ["N", 1.0, 0.3333, 0.2306], ["H", 0.3333, 1.0, 0.252], ["H", 0.1667, 0.1667, 0.252], ["H", 0.3333, 0.5, 0.252], ["H", 0.5, 0.8333, 0.252], ["H", 0.6667, 0.6667, 0.252], ["H", 0.6667, 0.1667, 0.252], ["H", 0.8333, 0.5, 0.252], ["H", 0.0, 0.8333, 0.252], ["H", 1.0, 0.3333, 0.252], ["O", 0.7874, 0.0795, 0.6824], ["Y", 0.1753, 0.3059, 0.9199], ["O", 0.59, 0.3169, 0.7936], ["O", 0.9019, 0.3862, 0.6789], ["Y", 0.5052, 0.6491, 0.9321], ["Y", 0.4231, 0.358, 0.8072], ["O", 0.1736, 0.0204, 0.693], ["O", 0.0034, 0.9888, 0.9564], ["Y", 0.6003, 0.9471, 0.6437], ["Y", 0.213, 0.4917, 0.7667], ["O", 0.6352, 0.8591, 0.9068], ["O", 0.015, 0.0298, 0.6286], ["Y", 0.9764, 0.2511, 0.6539], ["O", 0.956, 0.7243, 0.7417], ["Y", 0.1279, 0.7521, 0.7695], ["O", 0.6103, 0.0336, 0.7953], ["O", 0.6852, 0.6539, 0.7877], ["Ti", 0.7588, 0.0291, 0.8158], ["Y", 0.1891, 0.9807, 0.9358], ["O", 0.8393, 0.8525, 0.6839], ["O", 0.3737, 0.725, 0.6261], ["O", 0.5916, 0.3083, 0.6721], ["O", 0.232, 0.1728, 0.8162], ["Y", 0.0274, 0.8905, 0.6568], ["O", 0.1493, 0.4169, 0.811], ["O", 0.8849, 0.2344, 0.8102], ["Y", 0.2671, 0.5024, 0.8604], ["O", 0.7938, 0.392, 0.8352], ["O", 0.1453, 0.7431, 0.6857], ["O", 0.0406, 0.449, 0.8589], ["O", 0.7173, 0.3628, 0.7296], ["Y", 0.6966, 0.2089, 0.6962], ["O", 0.4738, 0.5012, 0.6808], ["Y", 0.8196, 0.3168, 0.9363], ["O", 0.2848, 0.1799, 0.9104], ["O", 0.7909, 0.6423, 0.8455], ["Y", 0.958, 0.5726, 0.712], ["O", 0.3238, 0.9346, 0.7509], ["O", 0.6891, 0.8626, 0.7377], ["O", 0.9311, 0.2019, 0.913], ["Y", 0.5075, 0.327, 0.9343], ["O", 0.4878, 0.0438, 0.6721], ["Ti", 0.4986, 0.1726, 0.6419], ["O", 0.6748, 0.8056, 0.9618], ["Y", 0.506, 0.67, 0.8055], ["O", 0.1629, 0.3602, 0.6255], ["Y", 0.9333, 0.2171, 0.8679], ["Y", 0.1981, 0.2014, 0.7174], ["Y", 0.3127, 0.9481, 0.7041], ["O", 0.6681, 0.3285, 0.9629], ["O", 0.4188, 0.0056, 0.8577], ["O", 0.7116, 0.0966, 0.8522], ["Y", 0.2632, 0.1509, 0.8625], ["O", 0.9931, 0.4949, 0.9585], ["O", 0.7975, 0.144, 0.6254], ["Ti", 0.9763, 0.4203, 0.8223], ["O", 0.8338, 0.6723, 0.6284], ["O", 0.2099, 0.8199, 0.9078], ["Y", 0.1878, 0.6551, 0.9367], ["O", 0.1601, 0.2768, 0.8726], ["O", 0.5337, 0.5005, 0.9051], ["O", 0.9781, 0.7955, 0.7968], ["O", 0.3521, 0.7239, 0.8538], ["O", 0.1685, 0.8144, 0.9631], ["Y", 0.5384, 0.2034, 0.7543], ["Y", 0.2227, 0.8216, 0.8636], ["O", 0.6475, 0.3102, 0.6212], ["Y", 0.3278, 0.3587, 0.6498], ["O", 0.1513, 0.8325, 0.627], ["O", 0.9334, 0.0661, 0.8401], ["O", 0.0075, 0.5629, 0.7991], ["O", 0.1571, 0.3289, 0.962], ["O", 0.4888, 0.2927, 0.8496], ["Y", 0.516, 0.8975, 0.758], ["O", 0.1531, 0.28, 0.6813], ["Ti", 0.729, 0.9073, 0.6994], ["O", 0.6756, 0.8268, 0.6234], ["Y", 0.5902, 0.4427, 0.7063], ["O", 0.3595, 0.7159, 0.7803], ["O", 0.3531, 0.1392, 0.9622], ["Y", 0.6492, 0.6689, 0.6538], ["O", 0.4961, 0.4847, 0.9613], ["Y", 0.7985, 0.5515, 0.8053], ["O", 0.1028, 0.9284, 0.8597], ["O", 0.1124, 0.5858, 0.742], ["Y", 0.552, 0.893, 0.8681], ["Y", 0.8096, 0.9871, 0.9367], ["O", 0.5752, 0.804, 0.6795], ["O", 0.9975, 0.5019, 0.6258], ["Y", 0.9146, 0.8606, 0.8343], ["Y", 0.0611, 0.1884, 0.7984], ["O", 0.3513, 0.1855, 0.6276], ["O", 0.6616, 0.8515, 0.8323], ["O", 0.6896, 0.3498, 0.906], ["O", 0.273, 0.5355, 0.9093], ["Y", 0.838, 0.8112, 0.7621], ["O", 0.4452, 0.5165, 0.8373], ["O", 0.7799, 0.1313, 0.9625], ["O", 0.8583, 0.9826, 0.79], ["O", 0.4919, 0.0326, 0.6197], ["Y", 0.6515, 0.4696, 0.8728], ["Y", 0.5947, 0.1862, 0.8312], ["O", 0.1217, 0.257, 0.7551], ["O", 0.4002, 0.486, 0.7765], ["O", 0.412, 0.2498, 0.7273], ["O", 0.5711, 0.0608, 0.7278], ["Y", 0.1829, 0.6737, 0.6453], ["Y", 0.8052, 0.4721, 0.6475], ["O", 0.7871, 0.5819, 0.6844], ["O", 0.5069, 0.5052, 0.6243], ["O", 0.3612, 0.6854, 0.9614]]}, "definitions": "The barrier for holes is the channel's valence edge less the insulator's, and that for electrons is the insulator's conduction edge less the channel's. By our own rule, the glass's valence edge passes over one filled level for every 20 anions, which in oxides usually puts it 0.2 to 0.7 eV under the highest, and with nitrogen can put it further. Its conduction edge passes over up to as many empty levels that are spread over fewer than ten atoms.", "run_times": ["r²SCAN and HSE06 on the channel's crystal (4 atoms): 11 s on 16 vCPUs (Intel Xeon).", "melt, quench and vibrations of the glass with PET-MAD, 6 runs (102 atoms): 833 to 969 s each on 4 vCPUs (Intel Xeon).", "r²SCAN relaxation of the glass in the DFT code, 6 runs (102 atoms): 126 to 508 s each on 16 vCPUs (AMD EPYC, Intel Xeon).", "levels of the glass in the DFT code, once with HSE06 and twice with dielectric-dependent PBE0, 6 runs (102 atoms): 222 to 388 s each on 16 vCPUs (AMD EPYC, Intel Xeon).", "melt and quench of the insulator on the channel with PET-MAD, 10 runs (279 atoms): 524 to 1,206 s each on 16 vCPUs (AMD EPYC, Intel Xeon).", "r²SCAN relaxation of the stack in the DFT code, 10 runs (369 atoms): 256 to 1,077 s each on 16 vCPUs (AMD EPYC, Intel Xeon)."]}